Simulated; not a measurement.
{"formula": "Cr2MnRu", "space_group": "P4mm", "property": "relaxed structure and formation energy", "method": {"name": "r²SCAN", "program": "our DFT code", "known_error": "On magnetic metals in our tests, it missed measured formation enthalpies by 0.08 eV per atom and volumes by 2% on average. Its competing phases and elements may have used any of our builds. Put on one zero, their energies agreed within 0.13 meV per atom in nine of ten, but about one magnetic run in fifty ended in another state."}, "notes": ["A learned potential took the relaxation's first steps, and DFT finished it. No distortion of lower symmetry was looked for, except any that an order of spins or orbitals brings, so the crystal may be unstable against one.", "The hull is built from a list of measured and predicted phases of these elements, in the same method. Most of those were relaxed by a learned potential and then loosely by DFT, which in a few left the potential's cell as it was.", "In our tests the cohesive energies of 22 transition metals missed by 0.4 eV per atom on average, and a compound carries its elements' errors in proportion.", "The states at the Fermi level are averaged over about 0.1 eV.", "A label such as Cr1 counts that element's sites, in the structure's order.", "Our list of phases has no other structure of this formula, so none was compared.", "r²SCAN puts the magnetic metals Cr, Fe and Co too low in energy beside many of their compounds, so one that has been made can seem unstable, most of all where that element is among its competing phases. In our tests, the formation energies of CoSb, Co₂P, Zr₂Co, HfCo₂, FeGe, FeSi and Cr₃Si lay about 0.1 to 0.2 eV per atom above measured ones, but those of Pt's alloys with Cr or Fe (CrPt₃, FePt, FePt₃ and Fe₃Pt) lay about as far below.", "r²SCAN can give a metal moments that are too large, or that the real one lacks, and can choose the wrong order.", "r²SCAN's large moments on Cr made several metals' volumes over 5% too large in our tests."], "structure": {"cell": {"a": 2.992, "c": 6.006}, "sites": [["Cr", "1a", 0, 0, 0], ["Cr", "1b", 0.5, 0.5, 0.249], ["Mn", "1a", 0, 0, 0.497], ["Ru", "1b", 0.5, 0.5, 0.7573]], "relaxed_in": "r²SCAN", "before_relaxation": {"source": "a calculated one from the Alexandria database", "space_group": "P4mm", "cell": {"a": 2.933, "c": 5.876}, "sites": [["Cr", "1a", 0, 0, 0], ["Cr", "1b", 0.5, 0.5, 0.2379], ["Mn", "1a", 0, 0, 0.4679], ["Ru", "1b", 0.5, 0.5, 0.7452]]}}, "values": {"formation_energy_eV_per_atom": 0.006, "energy_above_hull_meV_per_atom": 83, "cohesive_energy_eV_per_atom": 4.12, "band_gap_eV": 0.0, "states_at_fermi_level_per_eV_per_atom": 0.33, "unenhanced_sommerfeld_coefficient_mJ_per_K2_per_mol_of_atoms": 0.77, "density_g_per_cm3": 8.03, "volume_Å3_per_atom": 13.44, "magnetic_order": "ferrimagnetic", "kind_of_order_is_decided_in_this_method": true, "net_moment_μB_per_formula_unit": 3.07, "dimensions_of_bonding": 3, "is_polar": true, "nearest_neighbours_Å": {"Cr–Ru": 2.57, "Cr–Mn": 2.59}, "neighbours": {"Cr1": "4 Ru at 2.57 Å, 8 Cr (4 at 2.59 and 4 at 2.99 Å) and 2 Mn at 2.98 and 3.02 Å", "Cr2": "4 Mn at 2.59 Å, 8 Cr (4 at 2.59 and 4 at 2.99 Å) and 2 Ru at 2.95 and 3.05 Å", "Mn": "6 Cr (4 at 2.59, 1 at 2.98 and 1 at 3.02 Å), 4 Ru at 2.63 Å and 4 Mn at 2.99 Å", "Ru": "6 Cr (4 at 2.57, 1 at 2.95 and 1 at 3.05 Å), 4 Mn at 2.63 Å and 4 Ru at 2.99 Å"}, "lowest_mixture_of_other_formulas": [{"formula": "CrMn2Ru", "space_group": "Fm-3m", "share_of_atoms": 0.5, "formation_energy_eV_per_atom": -0.155, "structure_is_by_analogy": true}, {"formula": "Cr", "share_of_atoms": 0.375}, {"formula": "Ru", "share_of_atoms": 0.125}], "energy_above_that_mixture_meV_per_atom": 83}, "repeats": [{"of": "relaxation and ground state", "report": ["VASP relaxed Cr₂MnRu again in r²SCAN, from our DFT code's structure but with its own starting spins, with VASP's own PAW files and energies of the elements. Our DFT code's values are in brackets.", "It has space group P4mm, with a = 2.993 Å (2.992 Å), c = 6.012 Å (6.006 Å), and no atom shifted by more than 0.002 Å within the cell.", "Formation energy: 0.007 eV per atom (0.006).", "Volume: 13.46 Å³ per atom (13.44).", "Gap: 0.00 eV (0.00).", "Net moment: 3.07 μB per formula unit (3.07).", "Largest site moment: 3.64 μB (3.63).", "Magnetism: ferrimagnetic, with a net moment of 3.07 μB per formula unit (μ₀M = 0.664 T). Spins are opposed in all of the Cr2–Mn pairs at 2.59 Å and in all of the Cr1–Cr2 pairs at 2.59 Å. The moments within atomic spheres, whose radii are about 0.4 of each atom's shortest bond and so grow with it, are Cr1 2.36, Cr2 −2.74, Mn 3.64, Ru −0.11 μB.", "This is the lowest state found from 15 collinear starts. On the structure relaxed from parallel spins, rougher runs with fewer k-points give the states these energies in meV per Cr or Mn atom, by the share of pairs that are opposed: this order (all of Cr2–Mn at 2.59 Å, all of Cr1–Cr2 at 2.59 Å, none of Cr1–Mn at 2.99 Å and none at 3.02 Å), 0; all of Cr2–Mn at 2.59 Å, all of Cr1–Cr2 at 2.59 Å, none of Cr1–Mn at 2.99 Å and all at 3.02 Å, +98; half of Cr2–Mn at 2.59 Å, half of Cr1–Cr2 at 2.59 Å, all of Cr1–Mn at 2.99 Å and none at 3.02 Å, +263. Some spins of a parallel start turned over by themselves, so there is no relaxed parallel state to compare with. The list leaves out further states, from +294 up."], "run_times": {"this_calculation": ["The learned potential PET-OMat, finite-difference Hessian to precondition DFT's relaxation, 3 runs: from 9 s (8 atoms) to 16 s (4 atoms) on 4 vCPUs, summing to 40 s."]}}], "notes_on_the_results": {"notes": ["The formation energy is relative to antiferromagnetic bcc Cr, antiferromagnetic δ-Mn (lower in r²SCAN than its usual form) and hcp Ru."]}, "run_times": {"relaxation_and_ground_state": ["The learned potential PET-OMat, first guess at the structure, which DFT may not use (4 atoms): 8 s on 4 vCPUs (Intel Xeon).", "Our DFT code, r²SCAN single point (4 atoms, 192 k-points, spin-polarised): 47 s on 4 vCPUs (AMD EPYC).", "Our DFT code, r²SCAN relaxation (4 atoms, 810 k-points, spin-polarised, 7 steps): 50 s on 4 vCPUs (Intel Xeon).", "Our DFT code, r²SCAN relaxation, 2 runs (spin-polarised): 41 s (8 atoms, 360 k-points, 9 steps) and 44 s (4 atoms, 3,872 k-points, 5 steps) on 16 vCPUs (Intel Xeon).", "Our DFT code, r²SCAN single point, 13 runs (spin-polarised, light settings): from 12 s (4 atoms, 810 k-points) to 40 s (8 atoms, 392 k-points) on 4 vCPUs (Intel Xeon), summing to 4.8 min.", "Our DFT code, r²SCAN single point, 5 runs (8 atoms, spin-polarised): from 8 s (400 k-points, light settings) to 32 s (832 k-points) on 16 vCPUs, summing to 88 s.", "Our DFT code, r²SCAN single point with band energies (4 atoms, 3,872 k-points, bands at 364 k-points, spin-polarised): 14 s on 16 vCPUs (AMD EPYC).", "Together these used 76 vCPU-minutes."]}}